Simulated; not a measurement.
{"formula": "TiP2S6", "space_group": "Fdd2", "property": "spontaneous polarisation and its reversal", "method": {"name": "r²SCAN, with a search for a non-polar structure from which the Berry phase could be followed, at 0 K", "program": "The DFT code, with our own scripts for that search"}, "notes": ["The reference was relaxed with its symmetry held, and is given with its own axes, origin and order of sites.", "The remaining notes are on the crystal's structure and ground state.", "The gap in r²SCAN is typically 20 to 30% too narrow, by our tests."], "caution": "Some of these results are doubtful; see the notes after them.", "structure": {"cell": {"a": 7.948, "b": 11.274, "c": 21.169}, "sites": [["Ti", "8a", 0, 0, 0], ["P", "16b", 0.1087, 0.0625, 0.1635], ["S", "16b", 0.0188, 0.2292, 0.1739], ["S", "16b", 0.0308, 0.2723, 0.3294], ["S", "16b", 0.0159, 0.2159, 0.9865]], "relaxed_in": "r²SCAN", "starting_structure": "a measured one from the Crystallography Open Database"}, "values": {"spontaneous_polarisation_μC_per_cm2": null, "switching_barrier_upper_bound_meV_per_atom": null, "polar_well_depth_upper_bound_meV_per_atom": null, "ideal_switching_field_upper_bound_MV_per_cm": null, "reference_energy_above_the_crystal_meV_per_atom": 582, "reference_structure": {"space_group": "Fddd", "origin_choice": 2, "cell": {"a": 7.913, "b": 12.455, "c": 15.766}, "sites": [["Ti", "8a", 0.125, 0.125, 0.125], ["P", "16c", 0, 0, 0], ["S", "16f", 0.125, 0.3182, 0.125], ["S", "32h", 0.0754, 0.368, 0.8112]]}}, "ground_state": {"method": "r²SCAN", "program": "dft", "energy_above_hull_meV_per_atom": 0, "magnetic_order": "none"}, "notes_on_the_results": {"notes": ["No polarisation or barrier is given. The reference is a non-polar structure halfway to the reversed crystal, but it has no gap, or one under 0.15 eV, in r²SCAN (whose gaps are usually too narrow). Routes that move the atoms far, as a large turn of a group does, or that shear the cell much, as sliding layers do, aren't tried.", "The reference lies so high that it says little of how firmly the crystal is polar, and no depth is given for the polar well.", "The remaining notes are on the crystal's structure and ground state.", "Its volume ends 9% larger and its cell's a ends 7% longer than in the measured structure from which it began, which is beyond the usual error."], "on_the_method": {"known_error": "In our tests on eight crystals a second program repeated the reference's energy within about 4 meV per atom, but those references all had sound paths to their crystals, and lay less than 200 meV per atom above them."}}, "run_times": {"this_property": ["r²SCAN relaxation, 2 runs (18 atoms): 26 s (5×5×5 k-mesh, 6 steps) and 99 s (24 k-points, 21 steps) on 16 vCPUs (AMD EPYC).", "r²SCAN single point (18 atoms, 245 k-points): 8 s on 16 vCPUs (AMD EPYC).", "Together these used 35 vCPU-minutes."]}}